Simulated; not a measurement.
{"formula": "CoGa2O4", "space_group": "Imma", "property": "lattice thermal conductivity", "of": {"temperature_K": 300}, "method": {"name": "the phonons' Boltzmann equation with three-phonon, four-phonon and isotope scattering but none by spins, and wave-like tunnelling between branches, on forces from r²SCAN+U", "program": "The DFT code, phono3py 4.13 and FourPhonon 1.3, with our own scripts for the force constants", "known_error": "In our test of r²SCAN near 300 K on 44 crystals that are bonded in three dimensions, it lay typically 13% above single crystals' measured values and 50% above polycrystals', and one in ten was off by a factor of 2. None of those was a metal or a magnet, or held hydrogen."}, "notes": ["The conductivity is a mean over directions, for the perfect lattice as it is at 0 K, whether or not that survives to this temperature.", "The force constants were fitted to the forces in 50 randomly displaced supercells, with Born charges found by perturbation theory with PBEsol+U, on the crystal as relaxed in that, with a U of 3.32 eV on Co.", "The forces are those of the antiferromagnetic state that was calculated, at 0 K. Heat that the spins carry is left out, and so is their scattering of phonons. That scattering would lower the lattice's part, above all where the spins are disordered. In our test at 300 K, MnF₂, MnO and MnTe, and NiO and Fe₂O₃ with a U, came out at 0.7 to 1.4 times their measured conductivities, but Cr₂O₃ at 3.4 times.", "The strongest bonds set the cubic forces' share, which says little of a loosely held atom.", "The carriers' medians are weighted by the heat that each mode carries, and that of the free path needn't be the product of the other two. These medians follow whichever modes still carry the heat, so more scattering can raise them.", "Branches are counted from the lowest at each wavevector.", "The phonons' mesh has 630 wavevectors, and a listed mode's share of the heat is that of all its equivalent wavevectors together. The modes nearest Γ also stand for the longer waves that the mesh misses, so their shares, and those of the lowest frequencies, depend on the mesh.", "Tunnelling between branches is in the conductivity, and is left out of the shares of the heat and of the medians.", "The crystal is taken as perfectly ordered, and any mixing of its elements on one kind of site, as in a solid solution, would usually lower the conductivity, and greatly if their masses differ widely.", "An element's sites are numbered in the order in which the structure lists them.", "The heat capacity and the diffusivity too are the vibrations' alone.", "Wavevectors q are in the reciprocal axes of the conventional cell.", "The remaining notes are on the crystal's structure and ground state.", "In our tests on oxides, the gap in r²SCAN with a U missed measured ones by 0.5 eV on average, and was about as often too wide as too narrow.", "r²SCAN+U can choose the wrong magnetic order, or give one to a crystal that really has none."], "values": {"conductivity_W_per_m_K": 28, "conductivity_by_axis_W_per_m_K": {"a": 28, "b": 28, "c": 28}, "isotopically_pure_conductivity_W_per_m_K": 28, "conductivity_in_100_nm_grains_W_per_m_K": 12, "conductivity_by_axis_within_one_100_nm_grain_W_per_m_K": {"a": 11, "b": 12, "c": 11}, "frequency_below_which_heat_is_carried_in_100_nm_grains_cm-1": {"50%": 110, "90%": 270}, "percent_of_heat_by_the_lowest_three_branches_in_100_nm_grains": 69, "lattice_thermal_diffusivity_mm2_per_s": 9.2, "isochoric_heat_capacity_MJ_per_m3_K": 3.06, "heat_carriers": {"median_free_path_nm": 180, "median_speed_km_per_s": 3.9, "median_lifetime_ps": 38, "percent_of_heat_capacity_that_carries_half_the_heat": 0.53}, "frequency_below_which_heat_is_carried_cm-1": {"50%": 75, "90%": 174}, "percent_of_heat_by_frequency_cm-1": {"0 to 50": 27, "50 to 75": 23, "75 to 100": 20, "100 to 125": 12, "125 to 150": 6, "150 to 175": 2, "175 to 200": 2, "200 to 225": 2, "225 to 250": 1, "over 250": 5}, "percent_of_heat_by_branch": {"1": 23, "2": 36, "3": 27, "4": 0, "5": 1, "6": 1, "7 to 42": 11}, "modes_that_carry_the_most_heat": [{"branch": 3, "at": "q = (1/9, 0, 0)", "equivalent_wavevectors": 2, "frequency_cm-1": 47, "speed_km_per_s": 7.2, "lifetime_ps": 170, "percent_of_heat": 4.2}, {"branch": 3, "at": "q = (1/9, 0, 1/5)", "equivalent_wavevectors": 4, "frequency_cm-1": 76, "speed_km_per_s": 7.2, "lifetime_ps": 55, "percent_of_heat": 3.0}, {"branch": 2, "at": "q = (1/9, 1/7, 1/5)", "equivalent_wavevectors": 8, "frequency_cm-1": 54, "speed_km_per_s": 4.1, "lifetime_ps": 93, "percent_of_heat": 3.0}, {"branch": 3, "at": "q = (0, 1/7, 0)", "equivalent_wavevectors": 2, "frequency_cm-1": 60, "speed_km_per_s": 7.4, "lifetime_ps": 81, "percent_of_heat": 2.9}, {"branch": 2, "at": "q = (1/9, 1/7, 0)", "equivalent_wavevectors": 4, "frequency_cm-1": 43, "speed_km_per_s": 4.2, "lifetime_ps": 160, "percent_of_heat": 2.9}, {"branch": 2, "at": "q = (1/9, 0, 0)", "equivalent_wavevectors": 2, "frequency_cm-1": 26, "speed_km_per_s": 4.1, "lifetime_ps": 340, "percent_of_heat": 2.7}, {"branch": 2, "at": "q = (0, 1/7, 0)", "equivalent_wavevectors": 2, "frequency_cm-1": 34, "speed_km_per_s": 4.2, "lifetime_ps": 230, "percent_of_heat": 2.7}, {"branch": 3, "at": "q = (1/9, 1/7, 1/5)", "equivalent_wavevectors": 8, "frequency_cm-1": 94, "speed_km_per_s": 7.0, "lifetime_ps": 28, "percent_of_heat": 2.5}], "heat_capacity_weighted_anharmonic_linewidth_percent_of_frequency": 1.3, "cubic_forces_at_classical_thermal_displacements_percent_of_harmonic": 16, "four_phonon_percent_of_heat_carrying_phonons_scattering": 3, "tunnelling_percent_of_conductivity": 2}, "measured": ["Measured on CoGa2O4 (spinel, Fd-3m): thermal conductivity 13.4 W/(m K) (single crystal, 298 K)."], "structure": {"cell": {"a": 5.794, "b": 5.936, "c": 8.355}, "sites": [["Co", "4c", 0.25, 0.25, 0.25], ["Ga", "4a", 0, 0, 0], ["Ga", "4e", 0, 0.25, 0.6345], ["O", "8h", 0, 0.0043, 0.235], ["O", "8i", 0.2349, 0.25, 0.9978]], "relaxed_in": "r²SCAN+U (U = 2.3 eV on Co)", "starting_structure": "a calculated one from the Alexandria database"}, "ground_state": {"method": "r²SCAN+U", "program": "dft", "energy_above_hull_meV_per_atom": 22, "magnetic_order": "antiferromagnetic"}, "notes_on_the_results": {"notes": ["The conductivity would be 4% higher without four-phonon scattering, and unchanged in the relaxation-time approximation.", "Our own correction for the longest sound waves, which phono3py's mesh samples poorly, gives 16% of the conductivity.", "The grains' walls are taken to scatter every phonon. The conductivity in grains includes 0.46 W/(m K) of tunnelling, which was calculated again with the walls' scattering added to the modes' widths. The values by axis within one grain include tunnelling.", "By the fitted force constants, the lowest optical mode at Γ is 139 cm⁻¹, with 72% of its kinetic energy on Co and 22% on Ga (19% on Ga1); and the lowest mode of the waves that double the cell, at q = (1/2, 0, 1/2), is 101 cm⁻¹, moving the atoms mostly along b, with 62% of its kinetic energy on Ga (47% on Ga1 and 15% on Ga2), 21% on O (12% on O2) and 17% on Co. A mode can be low because its atoms are heavy, so these shares needn't show which atom is held most loosely.", "A separate calculation of its harmonic spectrum, by frozen waves, found no imaginary mode at its own wavevectors.", "The remaining notes are on the crystal's structure and ground state.", "The crystal lies 22 meV per atom above another structure of this formula, one from the Materials Project in space group Fd-3m."]}, "run_times": {"this_property": ["Drawing of randomly displaced supercells: 2 s on 4 vCPUs (AMD EPYC).", "r²SCAN+U single point, 54 runs (spin-polarised): from 46 s (84 atoms, 2×2×2 k-mesh) to 12 min (140 atoms, 2×2×2 k-mesh) on 16 vCPUs (AMD EPYC), summing to 2.4 h.", "PBEsol+U single point, 2 runs (28 atoms, 36 k-points, spin-polarised): 17 to 20 s each on 4 vCPUs (AMD EPYC).", "PBEsol+U single point (28 atoms, 150 k-points, spin-polarised): 15 s on 16 vCPUs (AMD EPYC).", "PBEsol+U search for the lowest filling of the orbitals (28 atoms, 8 k-points, spin-polarised, light settings): 1.8 min on 4 vCPUs (AMD EPYC).", "PBEsol+U relaxation (28 atoms, 36 k-points, spin-polarised, 5 steps): 14 s on 16 vCPUs (AMD EPYC).", "PBEsol+U single point with band energies, 2 runs (28 atoms, 150 k-points, spin-polarised): 14 s (bands at 4 k-points) and 33 s (bands at 72 k-points) on 16 vCPUs (AMD EPYC).", "PBEsol+U DFPT permittivity and Born charges with their ground state (28 atoms, 90 k-points, further k-points of its own for the field's response, spin-polarised): 3.8 min on 16 vCPUs (AMD EPYC).", "phono3py and FourPhonon, phonon Boltzmann transport with three-phonon scattering and randomly sampled four-phonon processes, after a fit of force constants to given forces (14 atoms, 630 three-phonon q-points): 4.2 min on 16 vCPUs (AMD EPYC).", "Together these used 41 vCPU-hours."]}}